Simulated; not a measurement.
{"formula": "BaPdTeO6", "space_group": "P312", "property": "point defect", "of": {"defect": "interstitial Te"}, "method": {"name": "HSE06 supercell at one k-point, with the atoms held where r²SCAN left them after a search in PBEsol, and corrected for its size", "program": "VASP 6.6.1, with our DFT code for the band gap and the permittivities, and pydefect 0.10.1 for the correction"}, "notes": ["Charges from +4 to 0 were calculated, in a supercell of 72 atoms whose images lie 10.4 Å apart. There, at one mean-value k-point, away from Γ, VASP relaxed 21 defect structures with PBEsol, and then, with r²SCAN, the best at each charge that the defect held. A relaxation stops, often at its first step in the second functional, once it is predicted to gain under 4 meV more in the first or 8 meV in the second, and that gain is counted. One that runs out of steps may have up to 50 meV left. The size correction (after Kumagai and Oba) uses a static permittivity of 7.7 to 11.4 by axis.", "Each charge's spin was chosen at a k-point that splits degenerate levels, and in PBEsol unless another came close there, so a higher one may be the true one. Only its likeliest places were calculated, so a lower one may have been missed. Only the nearest neighbours are listed, so longer bonds may be left out.", "The remaining notes are on the crystal's structure and ground state.", "In our tests on compounds of Rh, Ir, Pd, Pt or Au with oxygen or a halogen, the gap in r²SCAN was typically 30 to 50% narrower than HSE06's, which may itself be too wide."], "caution": "Some of these results are doubtful; see the notes after them.", "values": {"host_band_gap_eV": 3.32, "stable_charges": [4, 3, 2, 1, 0], "further_charges_may_be_stable": true, "transition_levels": [{"charges": "+4/+3", "above_valence_band_eV": 0.97, "below_conduction_band_eV": 2.35}, {"charges": "+3/+2", "above_valence_band_eV": 1.04, "below_conduction_band_eV": 2.27}, {"charges": "+2/+1", "above_valence_band_eV": 1.65, "below_conduction_band_eV": 1.67}, {"charges": "+1/0", "above_valence_band_eV": 2.26, "below_conduction_band_eV": 1.05}]}, "structure": {"cell": {"a": 5.22, "c": 5.841}, "sites": [["Ba", "1a", 0, 0, 0], ["Pd", "1d", "1/3", "2/3", 0.5], ["Te", "1f", "2/3", "1/3", 0.5], ["O", "6l", 0.3798, 0.0095, 0.6873]], "relaxed_in": "r²SCAN", "starting_structure": "a calculated one from the Alexandria database"}, "ground_state": {"method": "r²SCAN", "program": "our DFT code", "energy_above_hull_meV_per_atom": 0, "magnetic_order": "none"}, "notes_on_the_results": {"notes": ["VASP then ran HSE06 on five of the defect's structures and on the perfect cell, with the atoms held. Those are the states that were stable in r²SCAN or might become so, and the hybrid hasn't tested any other charge. The valence-band top is the perfect cell's highest level, moved by r²SCAN's step from its k-point to the true top, and the gap of 3.3 eV is HSE06's by our DFT code. These values leave out spin–orbit coupling, which narrows the ground state's gap by 0.05 eV.", "As the Fermi level rises through the gap, the defect's charge goes from +4 to +3, then +2, then +1, then 0. (+4/+3) lies 0.97 eV above the valence-band top and 2.35 eV below the conduction-band bottom. (+3/+2) lies 1.04 eV above the valence-band top and 2.27 eV below the conduction-band bottom. (+2/+1) lies 1.65 eV above the valence-band top and 1.67 eV below the conduction-band bottom. (+1/0) lies 2.26 eV above the valence-band top and 1.05 eV below the conduction-band bottom. No negative state was found to be stable in the gap.", "Counting from the valence-band top, the study from r²SCAN's energies, in the same gap, has (+4/+3) at 0.99 eV; (+3/+2) at 1.22 eV; (+2/+1) at 1.58 eV; (+1/0) at 2.14 eV.", "At a charge of +4, it has 6 O at 2.24 to 2.29 Å. At a charge of +3, with one unpaired electron and 56% of the atoms' spin on one Te, it has 4 O at 2.13 to 2.30 Å. At a charge of +2, it has 4 O at 2.21 to 2.33 Å, and one Ba atom has moved 0.8 Å away from it. At a charge of +1, with one unpaired electron and 72% of the atoms' spin on one Te, it has 2 O at 2.16 Å. At a charge of 0, it has 2 O at 2.18 Å.", "No run was made at a negative charge, since the search stops where PBEsol shows no level of the defect's own for more electrons, so such a state isn't ruled out. The search stops at a charge of +4, though the defect has more electrons to lose. So a level may be missing where the Fermi level is low.", "The charge +3 is stable by only 0.04 eV, which is within this method's error, so it may not be stable at all. In such a compound of Pd, HSE06's gap may be too wide as well as too narrow, and the levels' depths err with it."], "on_the_method": {"known_error": "This sort of defect wasn't checked systematically, but donors' levels deeper than 0.1 eV were 0.3 eV from measured ones on average, and anion vacancies' 0.5 eV."}}, "run_times": {"this_property": ["Our DFT code, r²SCAN single point (9 atoms, 81 k-points): 12 s on 4 vCPUs (Intel Xeon).", "Our DFT code, HSE06 single point with band energies (9 atoms, 81 k-points, bands at 1 k-point): 19 s on 16 vCPUs (AMD EPYC).", "Our DFT code, r²SCAN single point with band energies (9 atoms, 180 k-points, bands at 4 k-points): 16 s on 4 vCPUs (Intel Xeon).", "Our DFT code, r²SCAN DFPT Γ-point phonons, permittivity and Born charges with their ground state (9 atoms, 5×5×5 k-mesh, further k-points of its own for the field's response): 25 s on 16 vCPUs (AMD EPYC).", "pydefect, finite-size charge corrections, 22 runs: 2 to 4 s each on 4 vCPUs, summing to 47 s.", "Its runs, timed or not, include those on the perfect crystal, and the semilocal search for the defect's structures."]}}